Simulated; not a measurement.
{"formula": "LiCdP", "space_group": "F-43m", "property": "the band gap in LAK, TASK, mTASK or HLE17, semilocal stand-ins for a hybrid", "method": {"name": "a meta-GGA made for gaps, starting from the crystal as relaxed in r²SCAN", "program": "VASP 6.6.1", "settings": {"functional": "LAK"}, "run_in": "LAK", "in_general": "Each meta-GGA is self-consistent on the ground state's structure and magnetic order, without spin–orbit coupling. Against measured gaps, our mean signed errors for s–p semiconductors and for insulators over 4.5 eV were: TASK +0.1 and −0.5 eV, mTASK +0.4 and +0.5, LAK −0.2 and −2.4, HLE17 −0.3 and −1.7, and r²SCAN −0.6 and −2.5. All were low for oxides with empty d shells, and TASK averaged −0.7 in oxides and fluorides. VASP gives the levels, and our own scripts find the band edges. Any check in GPAW calls Libxc through a wrapper of our own for LAK and HLE17, and makes some of its PAW files afresh."}, "values": {"band_gap_in_LAK_in_eV": 1.67, "excess_of_the_least_direct_gap_over_the_band_gap_in_LAK_in_eV": 0}, "structure": {"cell": {"a": 6.092}, "sites": [["Li", "4a", 0, 0, 0], ["Cd", "4b", 0.5, 0.5, 0.5], ["P", "4c", 0.25, 0.25, 0.25]], "relaxed_in": "r²SCAN", "starting_structure": "a calculated one from the Open Quantum Materials Database"}, "notes_on_the_results": {"notes": ["Band gap in LAK, by VASP, on the structure that r²SCAN gave: 1.67 eV, direct, at Γ.", "Band gap in r²SCAN itself, by our DFT code in the ground state: 1.11 eV, direct, at Γ."]}, "run_times": {"this_calculation": ["VASP, LAK ground state and band-edge search (3 atoms, 6×6×6 k-mesh): 33 s on 16 vCPUs (Intel Xeon)."]}}